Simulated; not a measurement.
{"material": "C2/m Ni₃Sn₄(001) on P-3m1 Ni₂In₃(0001)", "family": "joints between two conductors", "design": {"substrate": "Ni2In3", "film": "Ni3Sn4", "fit": 1}, "method": "One abrupt interface between two stoichiometric slabs in vacuum, at 0 K, with the film strained to the substrate. Indices are on the axes of each space group's standard setting. Each crystal was relaxed beforehand in r²SCAN+rVV10 in VASP. The learned potential PET-MAD ranked its faces and endings, and with D3 chose the arrangement, and but for magnetic metals and some other magnets set the film's thinning and inner displacements and each slab's far face, which DFT holds as they are. r²SCAN+rVV10 in our DFT code (PAW, 480 eV, dipole correction) relaxed up to 6 Å on each side of the interface, and the same atoms of each slab alone, for up to three pairs of endings. The values are those of the pair with the highest work of separation less the cost of its two cuts, which is the potential's less what the bare slabs gain in DFT.", "check_against_measurements": {"summary": "The works were compared with published values for 30 pairs. The 6 pairs of solid elements, whose values rest on estimated surface energies, were 0.27 J/m² off (root mean square), but the 24 of a metal on a carbide, nitride or boride, mostly measured as liquid drops and then raised by 28% (the median by which the solid metals' calculated surface energies exceed their liquids' measured surface tensions), were 1.3 J/m² too high on average, and their differences hardly beat predicting none (1.15 against 1.26 J/m²). The work functions of 41 faces, nearly all of elements, were 0.31 eV off, and 0.11 eV too low on average. Works between other compounds, and the distance, are unchecked. About a fifth of the library was added after this comparison: most of its magnets, ordered alloys and semimetals, every crystal of over 24 atoms, and those with Pr, Nd or a noble gas.", "properties": {"work of separation": {"bar": "missed, with an error in a change of 1.18 J/m², against a bar of 0.45 and 1.44 for predicting no change", "least_change_taken_as_resolved": "1.45 J/m²"}, "contact potential": {"bar": "missed, with an error in a change of 0.41 eV, against a bar of 0.30 and 0.82 for predicting no change", "least_change_taken_as_resolved": "0.45 eV"}}}, "warnings": ["Nothing tests whether the two crystals would react, or whether this interface could be grown. Other faces, endings or oxygen contents can give very different values."], "substrate": {"formula": "Ni2In3", "space_group": "P-3m1", "lattice_lengths_A": [4.377, 4.377, 5.264], "face": "(0001)", "cells_in_the_ending": 1, "outer_planes_before_relaxing": "In, Ni at 1.1 Å, In at 1.9 Å, Ni at 2.6 Å", "bare_work_function_eV": 4.36}, "film": {"formula": "Ni3Sn4", "space_group": "C2/m", "lattice_lengths_A": [12.135, 4.041, 5.201], "face": "(001)", "cells_in_the_ending": 1, "outer_planes_before_relaxing": "NiSn, Sn at 0.7 Å, Ni at 1.7 Å, Sn at 2.6 Å", "note": "The lattice lengths are the unstrained crystal's, and the bare levels the strained film's.", "bare_work_function_eV": 4.42}, "fit": "4 cells of Ni₃Sn₄(001) on 6 of Ni₂In₃(0001), with [130] along [11-20], in 99.6 Å² and 174 atoms; the film is strained by +4.2% and −2.6% in the plane and +0.2% along its normal", "values": {"work_of_separation_J_per_m2": 1.79, "shortest_distance_across_A": 2.42, "contact_potential_eV": 0.07}, "standard_errors": {}, "definitions": {"work_of_separation_J_per_m2": "The energy to part the interface into two relaxed slabs, with the film still strained.", "shortest_distance_across_A": "The shortest distance between an atom of the substrate and one of the film.", "contact_potential_eV": "The film's work function less the substrate's, on the bare faces that join."}, "search": ["the learned potential PET-MAD, with D3's dispersion, relaxed 32 placings, and has a work of separation of 1.88 J/m² for this one", "Ni₂In₃ ends, before relaxing and in one cell of its face, in In, Ni at 1.1 Å, In at 1.9 Å, Ni at 2.6 Å", "Ni₃Sn₄ ends, before relaxing and in one cell of its face, in NiSn, Sn at 0.7 Å, Ni at 1.7 Å, Sn at 2.6 Å"], "other_endings": [], "bonding": "shortest distance across 2.42 Å (Ni–In, the film's atom first); contacts within 1.17 times their covalent radii and 0.7 Å of both atoms' shortest: Ni–In 5.0 per nm² at 2.42–2.75 Å, Sn–Ni 3.0 per nm² at 2.73–2.99 Å, Sn–In 9.0 per nm² at 2.78–3.13 Å", "structure": {"cell_A": [[-8.754, 0.0, 0.0], [2.189, -11.372, 0.0], [0.0, 0.0, 43.2]], "symbols": "In Ni In Ni In In Ni In Ni In In Ni In Ni In In Ni In Ni In In Ni In Ni In In Ni In Ni In In Ni In Ni In In Ni In Ni In In Ni In Ni In In Ni In Ni In In Ni In Ni In In Ni In Ni In In Ni In Ni In In Ni In Ni In In Ni In Ni In In Ni In Ni In In Ni In Ni In In Ni In Ni In Ni Sn Sn Ni Sn Sn Ni Ni Sn Sn Ni Sn Sn Ni Ni Sn Sn Ni Sn Sn Ni Ni Sn Sn Ni Sn Sn Ni Ni Sn Sn Ni Sn Sn Ni Ni Sn Sn Ni Sn Sn Ni Ni Sn Sn Ni Sn Sn Ni Ni Sn Sn Ni Sn Sn Ni Ni Sn Sn Ni Sn Sn Ni Ni Sn Sn Ni Sn Sn Ni Ni Sn Sn Ni Sn Sn Ni Ni Sn Sn Ni Sn Sn Ni", "substrate_atoms": 90, "positions_from_the_learned_potential_A": [[-4.37, -5.05, 6.93], [-2.18, -6.32, 8.01], [-4.38, -7.58, 8.72], [-4.38, -5.06, 9.58], [-2.19, -6.32, 10.62], [-4.38, -5.05, 12.18], [-2.19, -6.32, 13.29], [-4.38, -7.58, 14.04], [-4.38, -5.05, 14.78], [-2.19, -6.32, 15.9], [-4.33, -5.03, 17.37], [-2.19, -6.29, 18.58], [-4.37, -7.57, 19.18], [-4.36, -5.04, 19.86], [-2.2, -6.53, 21.22], [-6.56, -1.26, 6.93], [-4.37, -2.53, 8.01], [-6.56, -3.79, 8.72], [-6.57, -1.26, 9.58], [-4.38, -2.53, 10.62], [-6.57, -1.26, 12.18], [-4.38, -2.53, 13.29], [-6.57, -3.79, 14.04], [-6.57, -1.26, 14.78], [-4.38, -2.53, 15.9], [-6.55, -1.23, 17.38], [-4.37, -2.51, 18.54], [-6.6, -3.79, 19.08], [-6.52, -1.23, 19.89], [-4.67, -2.69, 21.15], [0.01, -5.05, 6.93], [-6.56, -6.32, 8.01], [0.0, -7.58, 8.72], [0.0, -5.06, 9.58], [-6.57, -6.32, 10.62], [0.0, -5.05, 12.18], [-6.57, -6.32, 13.29], [0.0, -7.58, 14.04], [0.0, -5.05, 14.78], [-6.57, -6.32, 15.9], [-0.05, -5.07, 17.46], [-6.59, -6.34, 18.45], [0.01, -7.59, 19.32], [-0.06, -5.12, 20.14], [-6.46, -6.12, 20.95], [-2.18, -1.26, 6.93], [0.0, -2.53, 8.01], [-2.19, -3.79, 8.72], [-2.19, -1.26, 9.58], [0.0, -2.53, 10.62], [-2.19, -1.26, 12.18], [0.0, -2.53, 13.29], [-2.19, -3.79, 14.04], [-2.19, -1.26, 14.78], [0.0, -2.53, 15.9], [-2.2, -1.27, 17.49], [-0.04, -2.52, 18.52], [-2.18, -3.78, 19.42], [-2.21, -1.3, 20.23], [0.23, -2.46, 21.05], [-2.18, -8.85, 6.93], [0.0, -10.11, 8.01], [-4.38, -0.0, 8.72], [-2.19, -8.85, 9.58], [0.0, -10.11, 10.62], [-2.19, -8.84, 12.18], [0.0, -10.11, 13.29], [-4.38, -0.0, 14.04], [-2.19, -8.84, 14.78], [0.0, -10.11, 15.9], [-2.16, -8.86, 17.42], [0.01, -10.11, 18.56], [-4.32, -0.0, 19.38], [-2.21, -8.84, 19.98], [0.2, -10.07, 21.18], [-6.56, -8.85, 6.93], [-4.37, -10.11, 8.01], [-8.75, -0.0, 8.72], [-6.57, -8.85, 9.58], [-4.38, -10.11, 10.62], [-6.57, -8.84, 12.18], [-4.38, -10.11, 13.29], [0.0, 0.0, 14.04], [-6.57, -8.84, 14.78], [-4.38, -10.11, 15.9], [-6.58, -8.87, 17.45], [-4.35, -10.12, 18.48], [-6.57, -11.36, 19.29], [-6.53, -8.78, 20.12], [-4.41, -10.04, 21.04], [-4.15, -1.23, 36.18], [-2.16, -10.08, 36.27], [1.48, -9.48, 35.78], [-0.28, -11.04, 34.79], [-4.27, -1.3, 33.74], [-1.25, -9.27, 33.21], [1.38, -9.52, 33.04], [0.35, -7.78, 31.4], [-2.99, -10.82, 31.31], [0.54, -10.3, 30.65], [-3.43, -0.52, 29.72], [0.27, -7.81, 28.79], [-2.23, -10.12, 28.12], [0.45, -10.32, 28.04], [-0.62, -8.61, 26.38], [-6.73, -8.82, 26.2], [-0.39, -11.14, 25.72], [-4.34, -1.43, 24.7], [-0.74, -8.65, 23.7], [-3.02, -10.98, 23.25], [-0.49, -11.24, 23.25], [-4.7, -9.76, 36.18], [-4.9, -7.24, 36.27], [-1.25, -6.63, 35.78], [-3.02, -8.2, 34.79], [-4.82, -9.83, 33.74], [-3.99, -6.43, 33.21], [-1.36, -6.68, 33.04], [-2.38, -4.94, 31.4], [-5.72, -7.98, 31.31], [-2.19, -7.45, 30.65], [-3.97, -9.05, 29.72], [-2.47, -4.96, 28.79], [-4.96, -7.28, 28.12], [-2.28, -7.48, 28.04], [-3.31, -5.78, 26.37], [-0.71, -6.01, 26.19], [-3.18, -8.27, 25.57], [-4.95, -9.89, 24.61], [-3.56, -5.76, 23.7], [-5.99, -8.22, 22.93], [-3.23, -8.38, 22.93], [1.32, -6.92, 36.18], [-7.63, -4.4, 36.27], [-3.99, -3.79, 35.78], [-5.75, -5.36, 34.79], [1.2, -6.99, 33.74], [-6.72, -3.58, 33.21], [-4.1, -3.83, 33.04], [-5.12, -2.09, 31.4], [0.3, -5.14, 31.31], [-4.93, -4.61, 30.65], [-6.71, -6.21, 29.72], [-5.21, -2.12, 28.79], [-7.7, -4.44, 28.12], [-5.02, -4.64, 28.04], [-6.01, -2.88, 26.4], [-3.42, -3.2, 26.24], [-5.95, -5.47, 25.77], [1.02, -7.07, 24.6], [-6.19, -3.02, 23.73], [0.08, -5.24, 22.87], [-6.08, -5.6, 23.33], [-1.41, -4.08, 36.18], [-1.61, -1.55, 36.27], [-6.73, -0.95, 35.78], [0.26, -2.51, 34.79], [-1.54, -4.15, 33.74], [-0.71, -0.74, 33.21], [-6.83, -0.99, 33.04], [-5.67, -10.62, 31.4], [-2.44, -2.29, 31.31], [-7.67, -1.77, 30.65], [-0.69, -3.36, 29.72], [-5.75, -10.65, 28.79], [-1.68, -1.6, 28.12], [-7.75, -1.8, 28.04], [-0.02, -0.04, 26.42], [-6.16, -0.3, 26.23], [0.11, -2.63, 25.83], [-1.7, -4.23, 24.61], [-0.11, -0.19, 23.76], [-2.47, -2.37, 22.97], [0.01, -2.75, 23.43]], "relaxed_positions_A": [[-4.37, -5.05, 6.93], [-2.18, -6.32, 8.01], [-4.38, -7.58, 8.72], [-4.38, -5.06, 9.58], [-2.19, -6.32, 10.62], [-4.38, -5.05, 12.18], [-2.19, -6.32, 13.29], [-4.38, -7.58, 14.04], [-4.38, -5.05, 14.78], [-2.19, -6.32, 15.9], [-4.35, -5.03, 17.38], [-2.2, -6.28, 18.6], [-4.38, -7.57, 19.19], [-4.37, -5.03, 19.88], [-2.25, -6.53, 21.24], [-6.56, -1.26, 6.93], [-4.37, -2.53, 8.01], [-6.56, -3.79, 8.72], [-6.57, -1.26, 9.58], [-4.38, -2.53, 10.62], [-6.57, -1.26, 12.18], [-4.38, -2.53, 13.29], [-6.57, -3.79, 14.04], [-6.57, -1.26, 14.78], [-4.38, -2.53, 15.9], [-6.57, -1.22, 17.41], [-4.38, -2.51, 18.58], [-6.61, -3.78, 19.13], [-6.53, -1.21, 19.95], [-4.66, -2.66, 21.19], [0.01, -5.05, 6.93], [-6.56, -6.32, 8.01], [0.0, -7.58, 8.72], [0.0, -5.06, 9.58], [-6.57, -6.32, 10.62], [0.0, -5.05, 12.18], [-6.57, -6.32, 13.29], [0.0, -7.58, 14.04], [0.0, -5.05, 14.78], [-6.57, -6.32, 15.9], [-0.06, -5.06, 17.48], [-6.6, -6.34, 18.48], [0.0, -7.58, 19.37], [-0.06, -5.11, 20.17], [-6.45, -6.14, 20.98], [-2.18, -1.26, 6.93], [0.0, -2.53, 8.01], [-2.19, -3.79, 8.72], [-2.19, -1.26, 9.58], [0.0, -2.53, 10.62], [-2.19, -1.26, 12.18], [0.0, -2.53, 13.29], [-2.19, -3.79, 14.04], [-2.19, -1.26, 14.78], [0.0, -2.53, 15.9], [-2.2, -1.26, 17.52], [-0.04, -2.5, 18.56], [-2.19, -3.78, 19.45], [-2.22, -1.3, 20.25], [0.21, -2.46, 21.1], [-2.18, -8.85, 6.93], [0.0, -10.11, 8.01], [-4.38, -0.0, 8.72], [-2.19, -8.85, 9.58], [0.0, -10.11, 10.62], [-2.19, -8.84, 12.18], [0.0, -10.11, 13.29], [-4.38, 0.0, 14.04], [-2.19, -8.84, 14.78], [0.0, -10.11, 15.9], [-2.17, -8.84, 17.43], [-0.01, -10.09, 18.59], [-4.34, -0.0, 19.38], [-2.21, -8.83, 19.98], [0.13, -10.08, 21.19], [-6.56, -8.85, 6.93], [-4.37, -10.11, 8.01], [-8.75, -0.0, 8.72], [-6.57, -8.85, 9.58], [-4.38, -10.11, 10.62], [-6.57, -8.84, 12.18], [-4.38, -10.11, 13.29], [0.0, 0.0, 14.04], [-6.57, -8.84, 14.78], [-4.38, -10.11, 15.9], [-6.59, -8.86, 17.47], [-4.36, -10.11, 18.5], [-6.57, -11.34, 19.34], [-6.54, -8.78, 20.15], [-4.39, -10.01, 21.06], [-4.1, -1.28, 36.21], [-2.11, -10.13, 36.29], [1.53, -9.52, 35.81], [-0.23, -11.08, 34.81], [-4.22, -1.35, 33.76], [-1.2, -9.31, 33.24], [1.43, -9.56, 33.06], [0.4, -7.82, 31.42], [-2.93, -10.87, 31.34], [0.59, -10.34, 30.68], [-3.37, -0.56, 29.74], [0.32, -7.85, 28.81], [-2.18, -10.17, 28.15], [0.51, -10.37, 28.06], [-0.56, -8.64, 26.4], [-6.68, -8.87, 26.22], [-0.33, -11.17, 25.74], [-4.3, -1.46, 24.74], [-0.7, -8.68, 23.73], [-3.01, -11.05, 23.24], [-0.47, -11.31, 23.27], [-4.64, -9.81, 36.21], [-4.84, -7.28, 36.29], [-1.2, -6.68, 35.81], [-2.97, -8.24, 34.81], [-4.77, -9.88, 33.76], [-3.94, -6.47, 33.24], [-1.31, -6.72, 33.06], [-2.33, -4.98, 31.42], [-5.67, -8.02, 31.34], [-2.14, -7.5, 30.68], [-3.92, -9.09, 29.74], [-2.42, -5.01, 28.81], [-4.91, -7.32, 28.15], [-2.23, -7.52, 28.06], [-3.27, -5.82, 26.4], [-0.68, -6.06, 26.23], [-3.13, -8.31, 25.6], [-4.91, -9.93, 24.63], [-3.53, -5.79, 23.74], [-6.0, -8.25, 22.95], [-3.23, -8.42, 22.99], [1.37, -6.96, 36.21], [-7.58, -4.44, 36.29], [-3.94, -3.83, 35.81], [-5.7, -5.4, 34.81], [1.25, -7.03, 33.76], [-6.67, -3.63, 33.24], [-4.04, -3.88, 33.06], [-5.07, -2.14, 31.42], [0.35, -5.18, 31.34], [-4.88, -4.65, 30.68], [-6.66, -6.25, 29.74], [-5.15, -2.16, 28.81], [-7.65, -4.48, 28.15], [-4.97, -4.68, 28.06], [-5.96, -2.91, 26.42], [-3.37, -3.24, 26.27], [-5.9, -5.52, 25.79], [1.06, -7.11, 24.64], [-6.16, -3.06, 23.76], [0.09, -5.29, 22.89], [-6.06, -5.62, 23.37], [-1.36, -4.12, 36.21], [-1.56, -1.6, 36.29], [-6.67, -0.99, 35.81], [0.32, -2.56, 34.81], [-1.49, -4.19, 33.76], [-0.65, -0.78, 33.24], [-6.78, -1.03, 33.06], [-5.61, -10.67, 31.42], [-2.39, -2.34, 31.34], [-7.61, -1.81, 30.68], [-0.64, -3.41, 29.74], [-5.7, -10.69, 28.81], [-1.63, -1.64, 28.15], [-7.7, -1.84, 28.06], [0.04, -0.08, 26.45], [-6.12, -0.33, 26.26], [0.16, -2.66, 25.86], [-1.65, -4.28, 24.66], [-0.07, -0.24, 23.77], [-2.44, -2.44, 23.01], [0.03, -2.81, 23.48]], "largest_force_eV_per_A": 0.016}, "run_times": ["structure search with the learned potential PET-MAD and D3 (174 atoms): 202 s on 16 vCPUs (AMD EPYC).", "r²SCAN+rVV10 relaxation of a slab in our DFT code, 3 runs (84 to 174 atoms): 86 to 651 s each on 16 vCPUs (AMD EPYC, Intel Xeon).", "r²SCAN+rVV10 single point of a slab in our DFT code (174 atoms): 308 s on 60 vCPUs (AMD EPYC).", "r²SCAN+rVV10 single point of a slab in our DFT code, 2 runs (84 to 90 atoms): 71 to 281 s each on 16 vCPUs (AMD EPYC, Intel Xeon)."]}